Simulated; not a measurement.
{"series": "recombinative desorption, as the site's atoms change (reaction: CH₃* + H* → CH₄(g); crystal: Ge; face: (001)-2×1; cover of the other sites: none; site: the two atoms of one dimer)", "what_changes": "the site's atoms", "about": "These values are gathered from the members' own records, and the series may have further members that aren't given here. A pair of members is compared in the methods that have both. The methods disagree on it if two put it in opposite orders, each by more than any stated margin, and it's otherwise too close to tell if one is within that margin. Signs are counted likewise. A percentage is null where the mean size is within the margin. Agreement between methods doesn't show that they're right.", "quantities": [{"quantity": "the reaction energy, in eV", "methods_and_checks": ["Plane-wave PAW DFT on slabs in the DFT code, with no zero-point terms. A learned potential proposed the structures, r²SCAN+rVV10 converged them, and any other method is a single point on those. This sort of step missed our check against measurements. Against 6 measured barriers to the desorption of H₂ from Si, Ge and diamond, and of HCl and HBr from Ge, with zero-point terms added and the lowest of our mechanisms for each, r²SCAN+rVV10 was off by 0.33 eV on average (15% of their mean size), and too high in 4. On the same structures the error was 0.34 eV (15%) in HSE06-D3(BJ), 0.43 eV (19%) in rev-vdW-DF2, 0.49 eV (21%) in RPBE. Of 8 differences over 0.3 eV between those cases, r²SCAN+rVV10 had the right sign in 8, and was off by 0.63 eV (39%) on average. Most of the references rest on desorption peaks with an assumed prefactor, and are uncertain by about 15%. The largest misses, on diamond, are each for one mechanism. RPBE has no dispersion term, so can put a state that dispersion binds, as it does a large adsorbed molecule, far too high. The methods' agreement is therefore also counted without it."], "members": [{"member": "at the two atoms of one dimer (Ge–CH₃ and Ge–H)", "note": "Its own record lists a doubt.", "r²SCAN+rVV10": 0.89, "HSE06-D3(BJ)": 0.85, "rev-vdW-DF2": 0.51, "RPBE": 0.2}, {"member": "at the two atoms of one dimer (Ge–CH₃ and Sn–H)", "note": "Its own record lists a doubt.", "r²SCAN+rVV10": 0.51, "HSE06-D3(BJ)": 0.49, "rev-vdW-DF2": 0.15, "RPBE": -0.18}], "agreement": {"margin": 0.03, "all methods but RPBE": {"on_each_member's_sign": {"agree": 2, "disagree": 0}, "on_each_pair's_order": {"agree": 1, "disagree": 0}}, "all methods": {"on_each_member's_sign": {"agree": 1, "disagree": 1}, "on_each_pair's_order": {"agree": 1, "disagree": 0}}, "HSE06-D3(BJ) against r²SCAN+rVV10": {"on_each_member's_sign": {"agree": 2, "disagree": 0}, "on_each_pair's_order": {"agree": 1, "disagree": 0}, "mean_difference": -0.03, "mean_absolute_difference_as_percent_of_the_mean_size": 4.3, "mean_absolute_difference_in_changes_between_members_as_percent_of_their_mean_size": 5.3}, "rev-vdW-DF2 against r²SCAN+rVV10": {"on_each_member's_sign": {"agree": 2, "disagree": 0}, "on_each_pair's_order": {"agree": 1, "disagree": 0}, "mean_difference": -0.37, "mean_absolute_difference_as_percent_of_the_mean_size": 52.9, "mean_absolute_difference_in_changes_between_members_as_percent_of_their_mean_size": 5.3}, "RPBE against r²SCAN+rVV10": {"on_each_member's_sign": {"agree": 1, "disagree": 1}, "on_each_pair's_order": {"agree": 1, "disagree": 0}, "mean_difference": -0.69, "mean_absolute_difference_as_percent_of_the_mean_size": 98.6, "mean_absolute_difference_in_changes_between_members_as_percent_of_their_mean_size": 0.0}}}]}